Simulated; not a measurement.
{"what": "Modifying a surface, as before an etch: added Cl, on bare GaAs(110)", "coverage": "2 Cl atoms in the cell, which is 1.5 per nm², or 1/3 for each (1×1) cell of the unreconstructed face", "series": "The coverage changes, through 2, 4, 6, 8, 12, 16, 18 and 24 in the cell.", "method": "Plane-wave PAW DFT in our DFT code, with a smooth cutoff centred on 570 eV, a Γ-centred 3×3 mesh, a dipole correction, and Gaussian smearing of 0.02 eV, extrapolated to zero. Slabs and gases were relaxed in r²SCAN+rVV10. RPBE, rev-vdW-DF2 and HSE06 are single points on the r²SCAN+rVV10 structures and lattice, and of those only rev-vdW-DF2 has dispersion. The cell keeps the untreated lattice, so a modified layer can be strained. Energies have no zero-point, thermal or spin–orbit terms, and none is a barrier. Each slab's energy had a search for lower electronic states, spin-polarised ones included (a lighter one in HSE06). Each gas is the lowest of a few shapes, in each functional's own lowest spin, which needn't be the measured ground state.", "starting_surface": "Ga₃₀As₃₀, over 135.3 Å². The slab was cut from the bulk crystal, with 5 atomic layers and a bare, relaxed back. The lowest 2 are held.", "search": "Basin hopping with short anneals, on the learned potentials PET-MAD-XS and PET-MAD-S (1.6), which have no spin, tried 4,969 structures, with the added atoms on the surface, in its bonds and beneath it. The lowest structures on like materials, at a neighbouring coverage (after a further search) and with other added elements were also tried here, first on a learned potential. The surface's own atoms could move, but none was added or lost. A structure didn't count if a molecule had come off, if two like added atoms had bonded, if one lay among the held atoms, or if it stood over 6 Å above the starting top. DFT calculated 11 of them and relaxed 4, with PET-MAD-S choosing the optimiser's steps. The lowest in this cell needn't be the real surface's form, nor one that it can reach.", "known_errors": "This kind's check against measurements passed for structures, and missed for energies and levels. In r²SCAN+rVV10, 25 bond lengths of adatoms on metals, Si and Ge were off by a mean 1.3% (0.03 Å), and the commonest site was right in all 30 layers, though for I on Ni(100) the lowest structure was a rebuilt one, and not the measured overlayer. It overbound H, O, Cl and I on metals by a mean 12% of the bond to the free atom (0.41 eV in 14 cases, against a mark of 8%), and by 28% in the four with a halogen. On those 14, rev-vdW-DF2 erred by 12% and RPBE by 5%. They take the lowest calculated coverage, which can be below the measured one. In r²SCAN+rVV10, eight changes of a work function, ionisation energy or electron affinity were off by a mean 38% (0.51 eV, against a mark of 25%), and 11 of 12 measured signs were right. The largest error was 87% (2.6 eV), for O on diamond, where the search found a rebuilt layer that the real surface needn't have. No binding energy was checked on a semiconductor. Against nine measured enthalpies of reactions among main-group gases, the bare electronic energies were off by a mean 2% (0.16 eV) in r²SCAN+rVV10, 8% in RPBE, 5% in rev-vdW-DF2 and 2% in HSE06. Against four of tungsten's fluorides, which also lack spin–orbit coupling, r²SCAN+rVV10 overbound by a mean 7% (0.9 eV). Removal energies haven't been checked against measurements, and aren't etch rates. They can jump by several eV between coverages, with how well the hole heals. Of about 1,600 whose remaining atoms another calculation also reached, a fifth were over 10% lower with the rest in its lowest known form. RPBE's removal energies can be far below the others'. In one test each on Si, TiN and HfO₂, relaxing the slabs in RPBE at its own volume raised them by 1, 5 and 19% (up to 0.65 eV), which closed under a fifth of that difference. A second search, twice as hard and from another seed, ended over 0.05 eV a cell above or below the first in 3 of 78 plain overlayers, and in 33 of 76 rebuilt layers. Those 33 differed by a median 3% of the mean reaction energy (0.04 eV), and four by over 10%. On the same structures and one k-point, VASP differed from our DFT code by a mean 0.7% in both 173 reaction energies (0.01 eV) and 100 removal energies (0.03 eV).", "lowest_structure_in_r²SCAN+rVV10": "The added atoms lie on the surface, and break none of its back bonds.", "reaction_energies_eV (negative is downhill)": [{"reaction": "1/2 Cl₂(g) → Cl(surface)", "mean_from_the_starting_surface": {"r²SCAN+rVV10": -1.7, "RPBE": -1.28, "rev-vdW-DF2": -1.55, "HSE06": -1.47}, "methods_on_its_sign": "they agree"}, {"reaction": "Cl(g) → Cl(surface)", "mean_from_the_starting_surface": {"r²SCAN+rVV10": -3.01, "RPBE": -2.57, "rev-vdW-DF2": -2.97, "HSE06": -2.78}, "methods_on_its_sign": "they agree"}, {"reaction": "HCl(g) → Cl(surface) + 1/2 H₂(g)", "mean_from_the_starting_surface": {"r²SCAN+rVV10": -0.74, "RPBE": -0.37, "rev-vdW-DF2": -0.69, "HSE06": -0.49}, "methods_on_its_sign": "they agree"}], "taking_off_an_atom": {"about": "The energy to take one atom of the surface into the gas, alone or with ligands from within 5 Å. PET-MAD-S ranked up to 12 unlike atoms that have enough within that reach, mostly with only their own and the nearest others, and DFT relaxed what the easiest of those left behind. That had no further search, so each value is an upper bound on its reaction's energy in this cell. A lone atom was taken from a modified site. Bonds and moves are net changes, since a like atom can drop into the hole. Only these products were tried.", "from_this_surface": [{"leaves_as": "GaCl(g)", "its_unpaired_electrons_in_r²SCAN+rVV10": 0, "energy_eV": {"r²SCAN+rVV10": 2.25, "RPBE": 0.83, "rev-vdW-DF2": 1.54, "HSE06": 1.75}, "methods_on_the_sign": "they agree", "bonds_cut": {"As–Ga": 3, "As–Cl": 1}, "net_bonds_gained_by_the_rest": {"As–As": 2, "As–Ga": -1}, "its_ligands": "It had none of its 1 ligand, and took 1 from other atoms.", "atoms_tried": 8, "largest_move_of_the_rest_Å": 1.72}], "from_the_starting_surface": [{"leaves_as": "Ga(g)", "its_unpaired_electrons_in_r²SCAN+rVV10": 1, "energy_eV": {"r²SCAN+rVV10": 5.01, "RPBE": 3.89, "rev-vdW-DF2": 4.36, "HSE06": 4.7}, "methods_on_the_sign": "they agree", "bonds_cut": {"As–Ga": 3}, "net_bonds_gained_by_the_rest": {"As–As": 1}, "atoms_tried": 2, "largest_move_of_the_rest_Å": 1.27}]}, "the_modified_layer": {"about": "All in r²SCAN+rVV10, as means over each group. For the surface's own atoms, two numbers are the values before and after the modification. Bonds are judged by distance. A back bond joins two of the starting surface's atoms, other than H and terminal groups, and counts as broken once it's 25% longer or another atom has gone into it. ICOHP (more negative for a stronger covalent bond, and not a bond energy) and the bond order ICOBI come from our DFT code's own, still provisional projection, and compare only between bonds of the same elements. Bader's charges are left out where their basins are in doubt. Löwdin's depend on the projection, and show only trends.", "added_atoms": [{"atoms": "1 Cl, bonded to 1 Ga", "height_over_those_Å": 1.79, "Bader_charge_e": -0.62, "Löwdin_charge_e": -0.28, "Cl–Ga": {"length_Å": 2.178, "ICOHP_eV": -6.48, "ICOBI": 0.88}}, {"atoms": "1 Cl, bonded to 1 As", "height_over_those_Å": 1.61, "Bader_charge_e": -0.48, "Löwdin_charge_e": -0.21, "Cl–As": {"length_Å": 2.206, "ICOHP_eV": -5.25, "ICOBI": 0.84}}], "lowest_and_highest_added_atom_over_the_starting_top_Å": [1.19, 1.57], "mean_distance_to_the_nearest_like_added_atom_Å": {"Cl": 4.54}, "the_surface's_atoms": [{"atoms": "1 As, bonded to 1 Cl of the added atoms", "rise_Å": -0.42, "Bader_charge_e": [-0.63, -0.1], "change_of_Löwdin_charge_e": 0.42, "back_bonds_an_atom": {"before": 3.0, "kept": 3.0}, "kept_back_bonds": {"to": "Ga", "length_Å": [2.435, 2.488], "ICOHP_eV": [-5.25, -4.68], "ICOBI": [0.933, 0.753]}}, {"atoms": "1 Ga, bonded to 1 Cl of the added atoms", "rise_Å": 0.46, "Bader_charge_e": [0.68, 0.98], "change_of_Löwdin_charge_e": 0.02, "back_bonds_an_atom": {"before": 3.0, "kept": 3.0}, "kept_back_bonds": {"to": "As", "length_Å": [2.416, 2.478], "ICOHP_eV": [-5.45, -4.75], "ICOBI": [0.938, 0.763]}}], "broken_back_bonds_in_the_cell": 0}, "levels_eV": {"about": "The edges are the highest filled and lowest empty levels on the mesh, from the vacuum over the top face. The whole slab's are often states of its untreated back, so the upper half's take only levels with a third or more of their weight above about the starting slab's middle, and can jump by 1 eV or more as a level crosses that share. They are a thin slab's, which may be surface states, and aren't the bulk's ionisation energy or electron affinity.", "edges": {"r²SCAN+rVV10": {"before": {"whole_slab": [-5.17, -4.08], "upper_half": [-5.17, -4.08]}, "after": {"whole_slab": [-5.59, -4.43], "upper_half": [-5.59, -4.43]}}, "HSE06": {"before": {"whole_slab": [-5.33, -3.91], "upper_half": [-5.33, -3.91]}, "after": {"whole_slab": [-5.77, -4.28], "upper_half": [-5.77, -4.28]}}}, "rise_of_the_vacuum_level_over_the_held_atoms'_potential": {"r²SCAN+rVV10": 0.42, "RPBE": 0.43, "rev-vdW-DF2": 0.42, "HSE06": 0.44}}, "other_structures": {"others_that_r²SCAN+rVV10_relaxed_to_within_0.01_to_0.2_eV_a_cell": 0, "some_with_other_sites_or_bonds (which needn't be the next lowest)": [{"r²SCAN+rVV10_energy_above_this_one_eV_a_cell": 0.22, "added_atoms": "1 Cl bonded to 1 Ga; 1 Cl bonded to 3 Ga. Broken bonds of the surface's own: 1. New ones: 1."}]}, "structure": {"about": "Relaxed in r²SCAN+rVV10, in Cartesian Å, and without its 36 deepest atoms.", "cell": [[11.98, 0.0, 0.0], [0.0, 11.295, 0.0], [0.0, 0.0, 28.0]], "added": ["Cl 8.00 4.47 12.03", "Cl 10.13 8.47 11.65"], "others": ["As 2.04 7.29 10.51", "As 5.96 7.30 10.50", "As 9.99 1.58 10.49", "As 5.98 1.57 10.48", "As 2.00 1.56 10.46", "Ga 7.75 5.69 10.25", "As 9.95 6.97 10.04", "Ga 4.02 6.06 9.84", "Ga 7.99 0.40 9.82", "Ga 11.96 0.39 9.80", "Ga 0.19 5.98 9.79", "Ga 4.00 0.38 9.78", "Ga 9.94 2.79 8.34", "Ga 6.01 2.79 8.32", "Ga 5.99 8.40 8.32", "Ga 2.02 2.77 8.31", "Ga 2.00 8.43 8.29", "As 7.98 4.26 8.26", "As 4.01 4.22 8.26", "As 7.96 9.87 8.23", "As 4.00 9.84 8.22", "As 0.01 9.86 8.22", "As 0.00 4.18 8.21", "Ga 9.97 8.51 8.12"]}, "run_times": ["r²SCAN+rVV10 relaxation of the starting surface in our DFT code, with other functionals' single points (60 atoms): 781 s on 16 vCPUs (AMD EPYC).", "r²SCAN+rVV10 relaxations of a gas in our DFT code, with other functionals' single points, 6 runs (1 to 2 atoms): 29 to 657 s each on 8 vCPUs (AMD EPYC).", "relaxations with the treatment undone, on the learned potential PET-MAD-S (1.6): 41 s on 16 vCPUs (AMD EPYC 9755).", "r²SCAN+rVV10 relaxations of the surfaces that products leave behind, in our DFT code, with other functionals' single points, 2 runs (59 to 60 atoms): 2,084 to 2,454 s each on 16 vCPUs (AMD EPYC, AMD EPYC 9755).", "HSE06 single points in our DFT code, from r²SCAN+rVV10's states (60 atoms): 89 s on one H200.", "basin hopping on the learned potentials PET-MAD-XS and PET-MAD-S (1.6), 3 runs (62 atoms): 401 to 653 s each on 16 vCPUs (AMD EPYC, Intel Xeon).", "r²SCAN+rVV10 relaxations of a coverage's candidates in our DFT code, with other functionals' single points (62 atoms): 1,879 s on 16 vCPUs (AMD EPYC).", "relaxations with a learned potential, and not DFT, 3 runs (62 atoms): 1 s each on one shared H100.", "HSE06 single points in our DFT code, from r²SCAN+rVV10's states (62 atoms): 89 s on one H100."]}